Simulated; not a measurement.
{"formula": "Ca2Pt7Si12", "space_group": "P-3", "property": "Bader charges", "method": {"name": "r²SCAN, with Bader's analysis of the density", "program": "our DFT code", "known_error": "In our tests on over 100 crystals, our DFT code's and VASP's mean charges of an element differed by 0.01 e in the median, and by about 0.3 e at most, in perchlorates, where our DFT code's match a calculation with all the electrons."}, "notes": ["Sites are numbered by element in the order of the structure's list, and are given only where an element's atoms differ by 0.05 e or more.", "A Bader charge is not an oxidation state: in a salt it's usually smaller, and in an alloy it also counts how the atoms share the space.", "Our own script averages the atoms' charges, and gives any maximum of the density on a bond between two like atoms of a non-metal or metalloid to those atoms.", "Electrons between the atoms, as in an electride, count as an atom's unless the density has a maximum there.", "The values leave out spin–orbit coupling."], "structure": {"cell": {"a": 10.014, "c": 3.929}, "sites": [["Ca", "2d", "1/3", "2/3", 0.2324], ["Pt", "1a", 0, 0, 0], ["Pt", "6g", 0.1039, 0.401, 0.7073], ["Si", "6g", 0.0693, 0.6269, 0.7639], ["Si", "6g", 0.1206, 0.8541, 0.2183]], "relaxed_in": "r²SCAN", "starting_structure": "a calculated one from the Alexandria database"}, "values": {"mean_charges_e": {"Ca": 1.42, "Pt": -1.8, "Si": 0.81}, "charges_of_unlike_sites_e": {"Pt1": -1.22, "Pt2": -1.89, "Si1": 0.71, "Si2": 0.91}, "mean_basin_volumes_Å3": {"Ca": 12.8, "Pt": 23.4, "Si": 12.6}}, "ground_state": {"method": "r²SCAN", "program": "our DFT code", "energy_above_hull_meV_per_atom": 118, "magnetic_order": "none"}, "run_times": {"this_property": ["Our DFT code, r²SCAN single point with Bader charges (21 atoms, 325 k-points): 42 s on 16 vCPUs (Intel Xeon)."]}}